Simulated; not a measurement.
{"formula": "Co2FeGe", "space_group": "Fm-3m", "property": "core-level shift in X-ray photoemission", "of": {"line": "Co 2p", "reference": "CoTe₂, in space group 164"}, "method": {"name": "r²SCAN without spin–orbit coupling, with a core electron lifted to the Fermi level on one atom in a supercell of 32 atoms, and the valence electrons relaxed (ΔSCF). Our own script subtracts the reference crystal's result", "program": "VASP 6.6.1", "known_error": "Our only tests on magnets were ten lines of Fe, Co, Ni, NiO, Co₃Sn₂S₂, CuBi₂O₄ and VN (to which r²SCAN gives moments), of which divalent Cu's lay 1.5 eV below the measured one, and the others from 0.7 below to 0.4 above, while in ionic oxides without moments most lines were about 1 eV too high."}, "notes": ["A positive shift is a higher binding energy than the reference's. The initial-state part is from the level's depth in the ground state, and the screening part is positive where the hole is screened less well than in the reference. Satellites, vibrations and surfaces are left out.", "The level's depth is from the crystal's own cell, and the screening part from two runs of the supercell with the same settings, with the hole and without. There the hole's atom is a species of its own, and the others may have softer PAW files.", "The reference was calculated at its structure as relaxed in r²SCAN+rVV10.", "The remaining notes are on the crystal's structure and ground state.", "r²SCAN can give a metal moments that are too large, or that the real one lacks, and can choose the wrong order."], "caution": "Some of these results are doubtful; see the notes after them.", "structure": {"cell": {"a": 5.703}, "sites": [["Co", "8c", 0.25, 0.25, 0.25], ["Fe", "4a", 0, 0, 0], ["Ge", "4b", 0.5, 0.5, 0.5]], "relaxed_in": "r²SCAN", "starting_structure": "a calculated one from the Materials Project"}, "values": {"binding_energy_from_the_fermi_level_eV": 778.78, "binding_energy_shift_eV": 0.72, "initial_state_part_eV": 0.81, "screening_part_eV": -0.09, "counted_from": "the Fermi level", "reference_counted_from": "the Fermi level"}, "ground_state": {"method": "r²SCAN", "program": "our DFT code", "energy_above_hull_meV_per_atom": 0, "magnetic_order": "ferromagnetic"}, "notes_on_the_results": {"notes": ["The spins were started in the crystal's ferromagnetic order. The reference, CoTe₂, is calculated with no moments allowed, so any shift includes what the moments themselves do. The calculated moment on Co, if it is real, would split the line into a multiplet. That is left out, since the level is averaged over both spins, so a spectrum's tallest peak may lie elsewhere. The hole changes its atom's valence moment from 1.6 to 0.6 μB. A real line then has satellites, and this is the energy of its best screened part."]}, "run_times": {"this_property": ["VASP, r²SCAN ground state with its core levels, 2 runs: 83 s (4 atoms, 17×17×17 k-mesh, spin-polarised) and 1.9 min (3 atoms, 3,600 k-points) on 16 vCPUs (AMD EPYC).", "VASP, r²SCAN ΔSCF core-level binding energy from a ground state and a core-hole run, 2 runs: 10 min (32 atoms, 4×4×4 k-mesh, spin-polarised) and 18 min (54 atoms, 25 k-points) on 16 vCPUs (AMD EPYC).", "Together these used 8.5 vCPU-hours.", "Its runs, timed or not, include those on its reference."]}}